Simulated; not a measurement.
{"material": "amorphous SiO₂/largely crystalline HfO₂ with an oxide layer of 50% Pr and 50% Zr", "family": "dipole layers between amorphous silica and largely crystalline hafnia", "design": {"dopant": "Zr", "codopant": "Pr", "share": 50}, "added_cations_1e14_per_cm2": {"Pr": 3.63, "Zr": 3.63}, "method": "Learned potentials made this structure. NEP89 quenched the two films, and PET-MAD relaxed them, and then, with every mass set to 25 u, melted the middle of the stack at 5000 K, held it at 3200 K for 4.5 ps, cooled it to 1400 K in 9 ps and then to 100 K, and relaxed it. r²SCAN in our DFT code at 500 eV (PAW, Γ point, dipole correction) then relaxed it for up to 12 steps, towards 0.12 eV/Å. Atoms tagged 0 stayed where the potentials put them, and those tagged 2 moved as one body. The undoped stacks' and crystalline oxides' values were calculated beforehand in our DFT code, with the same PAW files. A threshold shift is the vacuum step of a blank, which is the same stack with a layer of HfO₂, less this stack's. The learned potential is poor for open 4f shells, so it melted La in place of Pr, and only the DFT relaxation tells the two apart. There Pr is trivalent, with its 4f electrons held in the core, so their levels are left out of the gap.", "check_against_measurements": "This method missed its check: for six elements, differences between mean shifts were 0.32 V off, where 0.25 was allowed and predicting no change gives 0.44. That supports a large change's direction, and not its size. The other quantities are unchecked. No measured shift was compared for Pr. No measured shift was compared for Zr.", "limits": "There is no silicon channel, gate metal or fixed charge, and the layer was put at the interface by hand. The potentials have no explicit long-range electrostatics. PET-MAD's energies favour large dipoles more than r²SCAN's do, so it probably exaggerates differences between layers. The slab's free faces can set its gap. The melt's height is fixed by an assumed volume for each oxide, which the added thickness mostly repeats.", "note": "This is one small glass. Its step scatters from glass to glass by 0.6 to 1.2 V, depending on the layer, so only the mean of many is a prediction. A state's shares are as our DFT code divides it among the atoms, and another division would give other shares.", "caution": "Some of these results are doubtful; see the notes after them.", "zero_of_the_shifts": "The blank only adds HfO₂ to HfO₂, which should shift nothing, yet its vacuum step lies 0.26 ± 0.05 V from that of the stack with no layer, for an unknown cause. So the zero of these shifts is unsure by about that much, and those from the blank were mostly more negative than the measured ones.", "threshold_shift_of_all_cells_V": {"mean": -0.477, "standard_error": 0.066, "cells": 127, "mean_from_the_stack_with_no_layer": -0.214}, "r2SCAN": {"vacuum_step_hafnia_less_silica_eV": -0.074, "slab_gap_eV": 4.193, "highest_filled_state_shares": {"O": 0.95, "Si": 0.0, "Hf": 0.04, "Pr": 0.0, "Zr": 0.0}, "lowest_empty_state_shares": {"O": 0.69, "Si": 0.22, "Hf": 0.01, "Pr": 0.05, "Zr": 0.04}, "threshold_shift_V": -1.419, "largest_force_left_eV_per_angstrom": 0.494, "dopants": {"Pr": {"effective_coordination_number": 5.29, "oxygen_bond_angstrom": 2.421, "share_of_its_oxygens_on_Si": 0.06, "share_of_its_oxygens_on_Hf": 0.75}, "Zr": {"effective_coordination_number": 4.5, "oxygen_bond_angstrom": 2.029, "share_of_its_oxygens_on_Si": 0.44, "share_of_its_oxygens_on_Hf": 0.31}}, "Si_O_Si_bridges": 44, "oxygens_on_one_Si": 8, "O_O_bonds": 0}, "HSE06_on_that_structure": {"vacuum_step_hafnia_less_silica_eV": -0.109, "slab_gap_eV": 5.165}, "structure_from_the_learned_potentials": {"cell_angstrom": [10.5, 10.5, 29.0], "elements": "O Si Si O O Si Si O O Si O O Si O O O O O Si O O O O O O O O O Si O O Si O O O Si Si O O O Si O O O Si O O Si O O Si Si Si O Si O O O O Si O O Si Si Si O Si Si O O O O Hf Hf O Hf Hf O O O Hf Hf O O O O O O O O O O Hf O O O Hf Hf Hf O O O O O O Hf O Hf O O O O O O O O O Hf Hf Hf O O O Hf O O O Hf O O Hf Hf Hf O O Hf O O Hf O O Hf O Hf Pr O O O O Pr O O O O O Zr O Zr O Pr Pr O Zr Zr O O", "tags": "1000101111101001001100001010101011101111000010000101110001101010001001101211121122121222121222211212211122211212112222212111111212112122221111221111111111111111111111", "positions_angstrom": [[10.389, 10.248, 10.045], [2.773, 7.508, 5.893], [5.548, 6.995, 6.697], [3.584, 1.217, 7.638], [2.315, 1.435, 9.983], [3.217, 6.475, 8.403], [0.126, 6.407, 9.887], [1.626, 2.876, 12.059], [4.173, 10.187, 9.913], [4.432, 10.103, 11.53], [8.204, 2.517, 9.043], [2.497, 7.604, 7.492], [2.082, 1.426, 11.605], [8.548, 8.969, 5.735], [0.393, 4.509, 6.472], [10.363, 8.537, 12.399], [6.854, 7.806, 7.209], [10.115, 5.268, 8.834], [3.739, 1.116, 9.23], [5.59, 9.071, 14.36], [9.142, 8.653, 8.305], [6.147, 5.694, 5.935], [2.276, 0.732, 5.506], [8.913, 0.657, 7.272], [1.21, 5.401, 10.697], [10.33, 0.14, 5.128], [0.919, 0.396, 12.25], [8.212, 4.478, 7.179], [10.212, 9.964, 11.656], [4.796, 1.503, 5.356], [9.079, 3.878, 11.134], [2.027, 4.667, 6.425], [3.146, 6.762, 9.987], [2.913, 8.537, 14.671], [4.935, 2.144, 9.622], [0.05, 9.358, 8.726], [5.212, 3.73, 9.369], [3.481, 0.785, 12.218], [6.023, 10.303, 11.783], [4.013, 8.721, 12.241], [6.69, 4.342, 6.636], [7.545, 0.778, 5.012], [4.416, 7.71, 5.741], [2.776, 3.269, 6.016], [7.356, 0.447, 11.169], [5.593, 3.934, 7.778], [2.401, 5.958, 5.457], [9.656, 5.201, 7.287], [9.346, 6.672, 6.676], [7.295, 2.028, 11.462], [8.824, 0.057, 5.74], [2.866, 5.398, 10.83], [9.568, 7.072, 12.511], [0.668, 7.866, 9.368], [1.202, 10.078, 5.833], [2.55, 5.073, 7.913], [4.798, 6.534, 8.057], [9.421, 6.678, 10.931], [3.88, 4.377, 10.035], [6.364, 1.635, 5.769], [6.528, 4.185, 10.21], [6.475, 1.238, 7.351], [7.805, 3.214, 10.47], [3.366, 1.736, 6.122], [7.773, 1.135, 8.334], [0.888, 9.844, 7.423], [4.249, 8.349, 13.836], [8.456, 7.984, 7.001], [6.737, 3.186, 5.524], [3.118, 5.246, 12.385], [7.488, 0.124, 9.58], [1.851, 8.677, 5.24], [4.502, 3.566, 19.829], [4.631, 2.276, 23.562], [8.208, 4.748, 18.357], [8.261, 3.469, 19.892], [1.081, 8.782, 19.836], [2.88, 1.127, 23.987], [10.357, 9.732, 15.732], [6.436, 7.294, 19.952], [2.878, 10.193, 22.459], [6.383, 10.192, 22.458], [2.213, 2.768, 17.985], [4.631, 3.529, 21.981], [9.872, 6.231, 16.4], [6.383, 8.819, 23.928], [9.881, 8.818, 23.939], [8.142, 8.781, 21.976], [7.95, 8.778, 15.571], [2.879, 6.38, 23.988], [6.46, 9.898, 20.24], [4.631, 0.804, 22.172], [9.878, 4.938, 22.464], [8.13, 6.057, 22.168], [6.382, 1.127, 23.986], [2.857, 9.98, 20.356], [8.11, 8.577, 19.872], [4.63, 7.526, 23.559], [1.319, 3.511, 19.801], [1.123, 8.78, 21.976], [8.133, 3.531, 21.979], [9.812, 10.013, 20.307], [0.886, 4.882, 18.283], [7.756, 1.737, 19.108], [1.13, 0.808, 22.17], [2.877, 4.94, 22.466], [4.629, 6.054, 22.173], [9.813, 6.062, 18.735], [6.375, 4.368, 20.266], [6.382, 3.568, 23.934], [2.91, 4.802, 20.263], [8.133, 0.807, 22.167], [9.657, 1.8, 16.774], [4.819, 7.33, 18.056], [1.13, 3.529, 21.983], [2.876, 8.82, 23.927], [6.38, 6.379, 23.986], [8.133, 2.274, 23.561], [6.38, 4.94, 22.463], [6.364, 6.021, 18.172], [4.632, 8.779, 21.976], [3.352, 0.798, 16.627], [0.595, 7.791, 18.06], [6.339, 0.527, 18.298], [4.918, 1.975, 18.64], [10.142, 2.355, 19.699], [9.903, 4.738, 20.373], [8.132, 7.526, 23.559], [8.238, 7.339, 18.168], [9.876, 3.566, 23.937], [9.742, 0.806, 18.518], [3.042, 0.806, 18.76], [1.127, 7.527, 23.56], [2.883, 2.203, 20.265], [9.877, 6.375, 23.988], [9.881, 10.188, 22.461], [9.88, 1.123, 23.988], [1.128, 6.055, 22.172], [4.654, 8.452, 19.807], [9.776, 3.142, 14.008], [1.141, 10.47, 18.458], [9.516, 8.156, 16.661], [2.88, 3.569, 23.938], [1.13, 2.273, 23.565], [0.158, 3.886, 16.044], [4.826, 6.779, 13.981], [10.477, 5.922, 13.211], [2.558, 4.986, 15.769], [9.867, 7.456, 20.216], [1.83, 0.037, 15.053], [6.634, 0.919, 16.428], [4.723, 3.523, 14.852], [2.767, 7.58, 19.743], [4.594, 9.922, 18.45], [6.61, 6.184, 16.2], [0.001, 4.031, 12.468], [1.962, 2.454, 15.126], [3.469, 2.76, 16.325], [8.336, 9.84, 18.13], [2.799, 6.297, 17.815], [8.322, 0.653, 15.17], [8.13, 7.154, 13.207], [3.785, 5.06, 14.236], [6.812, 7.444, 14.704], [4.728, 4.67, 18.102], [8.682, 10.439, 12.006]]}, "structure_after_r2SCAN": {"cell_angstrom": [10.5, 10.5, 29.0], "elements": "O Si Si O O Si Si O O Si O O Si O O O O O Si O O O O O O O O O Si O O Si O O O Si Si O O O Si O O O Si O O Si O O Si Si Si O Si O O O O Si O O Si Si Si O Si Si O O O O Hf Hf O Hf Hf O O O Hf Hf O O O O O O O O O O Hf O O O Hf Hf Hf O O O O O O Hf O Hf O O O O O O O O O Hf Hf Hf O O O Hf O O O Hf O O Hf Hf Hf O O Hf O O Hf O O Hf O Hf Pr O O O O Pr O O O O O Zr O Zr O Pr Pr O Zr Zr O O", "tags": "1000101111101001001100001010101011101111000010000101110001101010001001101211121122121222121222211212211122211212112222212111111212112122221111221111111111111111111111", "positions_angstrom": [[10.446, 10.347, 9.96], [2.773, 7.508, 5.893], [5.548, 6.995, 6.697], [3.584, 1.217, 7.638], [2.312, 1.753, 9.94], [3.217, 6.475, 8.403], [0.181, 6.404, 9.89], [1.743, 3.212, 12.101], [3.99, 10.329, 10.052], [4.365, 10.379, 11.655], [8.257, 2.508, 9.043], [2.497, 7.604, 7.492], [2.068, 1.764, 11.554], [8.548, 8.969, 5.735], [0.393, 4.509, 6.472], [10.621, 8.762, 12.246], [6.854, 7.806, 7.209], [10.115, 5.268, 8.834], [3.704, 1.236, 9.247], [5.883, 9.88, 14.421], [9.142, 8.653, 8.305], [6.147, 5.694, 5.935], [2.276, 0.732, 5.506], [8.913, 0.657, 7.272], [1.336, 5.452, 10.661], [10.33, 0.14, 5.128], [0.849, 0.794, 12.106], [8.212, 4.478, 7.179], [10.278, 10.187, 11.587], [4.796, 1.503, 5.356], [9.164, 3.872, 11.194], [2.027, 4.667, 6.425], [3.184, 6.88, 9.953], [3.419, 9.416, 15.308], [4.956, 2.204, 9.62], [0.05, 9.358, 8.726], [5.279, 3.783, 9.388], [3.468, 1.176, 12.243], [5.977, 10.43, 11.734], [3.926, 9.208, 12.662], [6.69, 4.342, 6.636], [7.545, 0.778, 5.012], [4.416, 7.71, 5.741], [2.776, 3.269, 6.016], [7.354, 0.507, 11.165], [5.593, 3.934, 7.778], [2.401, 5.958, 5.457], [9.656, 5.201, 7.287], [9.346, 6.672, 6.676], [7.324, 2.088, 11.452], [8.824, 0.057, 5.74], [2.994, 5.54, 10.848], [9.825, 7.355, 12.566], [0.659, 7.869, 9.356], [1.202, 10.078, 5.833], [2.55, 5.073, 7.913], [4.798, 6.534, 8.057], [9.608, 6.627, 11.086], [3.978, 4.495, 10.044], [6.364, 1.635, 5.769], [6.631, 4.228, 10.174], [6.475, 1.238, 7.351], [7.9, 3.245, 10.471], [3.366, 1.736, 6.122], [7.773, 1.135, 8.334], [0.888, 9.844, 7.423], [4.529, 9.036, 14.207], [8.456, 7.984, 7.001], [6.737, 3.186, 5.524], [3.356, 5.616, 12.364], [7.456, 0.141, 9.574], [1.851, 8.677, 5.24], [5.237, 4.945, 19.825], [5.413, 3.645, 23.542], [9.006, 6.117, 18.352], [9.056, 4.847, 19.877], [1.842, 10.073, 19.802], [3.662, 2.496, 23.966], [11.149, 10.953, 15.66], [7.231, 8.642, 19.942], [3.66, 11.562, 22.438], [7.166, 11.56, 22.437], [2.81, 4.031, 17.963], [5.413, 4.898, 21.96], [10.719, 7.444, 16.285], [7.165, 10.188, 23.907], [10.663, 10.187, 23.918], [8.924, 10.15, 21.955], [8.711, 9.826, 15.256], [3.661, 7.749, 23.967], [7.255, 11.257, 20.212], [5.413, 2.173, 22.151], [10.66, 6.307, 22.443], [8.912, 7.425, 22.147], [7.164, 2.496, 23.965], [3.618, 11.289, 20.364], [8.874, 9.943, 19.822], [5.412, 8.895, 23.539], [2.087, 4.922, 19.764], [1.905, 10.149, 21.955], [8.915, 4.9, 21.958], [10.549, 11.356, 20.284], [1.743, 6.301, 18.228], [8.487, 3.145, 19.082], [1.912, 2.176, 22.15], [3.66, 6.308, 22.445], [5.412, 7.422, 22.152], [10.618, 7.41, 18.687], [7.129, 5.779, 20.18], [7.164, 4.937, 23.913], [3.682, 6.138, 20.312], [8.915, 2.176, 22.147], [10.566, 3.07, 16.825], [5.618, 8.685, 18.04], [1.912, 4.898, 21.963], [3.659, 10.188, 23.907], [7.163, 7.747, 23.966], [8.915, 3.643, 23.54], [7.163, 6.309, 22.442], [7.078, 7.293, 18.272], [5.414, 10.148, 21.955], [4.032, 2.083, 16.694], [1.334, 9.131, 17.961], [7.091, 1.913, 18.269], [5.572, 3.388, 18.475], [10.896, 3.737, 19.712], [10.713, 6.122, 20.334], [8.914, 8.895, 23.538], [9.044, 8.708, 18.09], [10.658, 4.935, 23.916], [10.495, 2.146, 18.593], [3.742, 2.106, 18.811], [1.909, 8.896, 23.539], [3.656, 3.568, 20.229], [10.66, 7.744, 23.967], [10.663, 11.557, 22.44], [10.663, 2.492, 23.968], [1.91, 7.424, 22.151], [5.402, 9.784, 19.784], [10.218, 3.587, 14.118], [1.883, 11.767, 18.478], [10.261, 9.328, 16.484], [3.663, 4.938, 23.918], [1.912, 3.642, 23.545], [1.07, 5.087, 16.076], [5.12, 7.509, 14.266], [10.758, 6.264, 13.334], [3.321, 6.078, 15.924], [10.645, 8.809, 20.169], [2.667, 1.318, 15.129], [7.29, 2.256, 16.409], [5.561, 4.623, 15.023], [3.514, 8.928, 19.598], [5.354, 11.3, 18.49], [7.351, 7.384, 16.301], [0.125, 4.394, 12.456], [2.975, 3.845, 15.007], [4.411, 4.07, 16.608], [9.041, 11.263, 18.046], [3.496, 7.97, 17.378], [9.177, 1.851, 15.328], [8.403, 7.615, 13.232], [4.196, 5.662, 14.195], [7.344, 8.474, 14.736], [5.377, 6.007, 18.071], [8.71, 10.484, 11.917]]}, "notes_on_the_results": {"known_limit": "Where our DFT code holds a lanthanide's 4f shell in the core, it uses pslibrary's PAW files with an added f projector. That projector was set by agreement with VASP, so a repeat in VASP isn't wholly independent. "}, "run_times": ["melt and quench of 2 cells with the learned potential PET-MAD, 64 runs (166 atoms): 2,256 to 5,454 s each on 4 vCPUs (AMD EPYC, Intel Xeon).", "r²SCAN relaxation in our DFT code, 128 runs (166 atoms): 138 to 1,035 s each on 16 vCPUs (AMD EPYC, Intel Xeon).", "HSE06 single point in our DFT code, 4 runs (166 atoms): 427 to 1,024 s each on 16 vCPUs (AMD EPYC, Intel Xeon)."]}